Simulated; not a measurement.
{"title": "The binding of Ru–O pairs in Mo", "host": {"structure": "body-centred cubic", "space_group": "Im-3m (229)", "sites_in_the_supercell": 108, "its_shortest_side_Å": 13.4}, "method": "Plane-wave PAW DFT in VASP 6.6.1, at 0 K and with no zero-point energy, in one periodic supercell of the ideal crystal. The learned potential PET-MAD proposed starts, and r²SCAN relaxed them. PBEsol and RPBE are single points on those structures, scaled to each one's own volume, and might themselves prefer others. All three share r²SCAN's corrections for a denser k-mesh and for elastic images. Relaxations were at a fixed lattice, at 420 eV on a 2×2×2 Γ-centred mesh. The pairs' began shaken, and any symmetry that they nearly ended with was then made exact. The guests' values are from final single points at 500 eV, on a 3×3×3 Γ-centred mesh, with Gaussian smearing of 0.2 eV extrapolated to none. The denser mesh is 5×5×5 Γ-centred, with r²SCAN's density held, so VASP warns of its stress and forces, which aren't used. The potential relaxed 37 placings of the pair, and r²SCAN 5 of those: the nearest few, and the potential's lowest. So a lower form, or a bound one further apart, can have been missed. Of the forms that the potential's lowest led to, 1 lay over 0.12 eV above r²SCAN's lowest at the relaxations' settings, and went no further. Sites are compared without the correction for images, with a replaced atom going to the bulk. Alone, Ru was first relaxed without spin, and then given a starting moment in the final point. No lone moment over 0.15 μB lasted, and the pairs ran without spin. A run with spin began with a few cycles of PBEsol+U, which aren't meant to converge, so that its moments started full. No value has a U.", "definitions": "A binding energy is the total energy of the two lone guests' cells, less that of the pair's cell and the perfect one, so it's positive where they attract. It's corrected for each cell's elastic energy with its periodic images, by point dipoles in an anisotropic continuum, from r²SCAN's stresses and stiffness in all three methods. Each guest is on the site that r²SCAN found lowest for it alone, of those listed as tried, and may shift in a pair. Only the lowest place of each sort is given, and another, such as a second kind of void, can lie within 0.03 eV. The host lacks only the atoms that the guests replace. No further vacancy, antisite or third guest takes part, and nothing precipitates, though any of those may lie far lower. Spins are collinear, with no spin–orbit coupling. A relaxation volume is that by which the free crystal would swell, and a moment is that in the atom's own sphere. A guest's neighbours are the host's atoms up to 0.35 Å beyond its nearest. A lone guest's offset of under 0.1 Å from its site may only be left from a shaken start.", "lab_check": "Pairs of a substitutional and an interstitial guest missed our mark against measurements. For O with Ti, V and Ta in Nb, r²SCAN binds too weakly by 0.19, 0.14 and 0.24 eV (27, 25 and 80%), so its mean error is 37% of their mean binding, where the mark was 30%. The signs and the order are right. Those measurements (Lauf and Altstetter, Acta Metall. 27, 1979) rest on a model of trapping in alloys of a few per cent. No other host, and no interstitial but O, was checked.", "known_errors": "The cell's size is probably the largest error. Going from 108 to 256 atoms moved r²SCAN's binding energy of the closest pair by 0.004 eV (2%) for Al–Al in Cu and 0.005 (10%) for Cu–Cu in Al, but by 0.08 (48%) for Ti–O in Al, whose greatest fell by 0.06 (60%). So one of under about 0.1 eV may be the cell's, even where the methods agree. Relaxing at the coarser settings can leave 0.02 eV, which is 20% of a weak binding of 0.1 eV. In five cases, denser meshes moved r²SCAN's by up to 0.024 eV (at most 14% of a case's largest), and the other two methods', with the shared correction, by up to 0.04 (at most 42%). In two, a higher cutoff with harder datasets moved them by up to 0.008 eV (5%). Those tests moved a lone guest's relaxation volume by up to 1.3 Å³ (20%). A harder search with the same potential, from another seed, found no lower pair in 6 of 6 cases. All these tests were in Al or Cu, but for one of the self-consistent mesh in Mo. Halving the smearing moves a binding energy by 0.005 eV on average (5% of a weak one), and by up to 0.025. No second code has repeated these values.", "host's_volume_per_atom_Å³": {"r²SCAN": 15.7, "PBEsol": 15.36, "RPBE": 16.04}, "lone_guests_in_r²SCAN": {"Ru": {"site": "in place of Mo", "neighbours_Å": "8 Mo at 2.75", "off_its_site_Å": 0.0, "Bader_charge": -0.84, "moment_μB": 0.0, "relaxation_volume_Å³": -1.8, "principal_elastic_dipoles_eV": [-3.1, -3.1, -3.1]}, "O": {"site": "between the sites", "other_sites_tried_eV_above_it": {"off-centre in a vacancy of Mo": 0.35}, "neighbours_Å": "2 Mo at 1.94, 2 Mo at 2.22, 2 Mo at 2.28", "Bader_charge": -1.28, "relaxation_volume_Å³": 8.8, "principal_elastic_dipoles_eV": [8.1, 8.1, 28.9]}}, "pairs": [{"distance_Å": 1.96, "binding_energy_eV": {"r²SCAN": 0.156, "PBEsol": 0.148, "RPBE": 0.132}, "of_which_the_corrections_eV": {"for_images": -0.013, "to_the_densest_mesh": -0.016}, "r²SCAN": {"shared_neighbours": 0, "change_in_relaxation_volume_Å³": -0.1, "host's_largest_move_Å": 0.31, "Ru": {"neighbours_Å": "1 Mo at 2.49, 2 Mo at 2.58, 1 Mo at 2.69", "off_its_site_Å": 0.43, "Bader_charge": -0.56}, "O": {"neighbours_Å": "1 Mo at 1.97, 1 Mo at 2.04, 2 Mo at 2.23", "Bader_charge": -1.21}}}, {"distance_Å": 2.75, "binding_energy_eV": {"r²SCAN": 0.203, "PBEsol": 0.192, "RPBE": 0.217}, "of_which_the_corrections_eV": {"for_images": -0.012, "to_the_densest_mesh": -0.017}, "r²SCAN": {"shared_neighbours": 0, "change_in_relaxation_volume_Å³": 0.7, "host's_largest_move_Å": 0.32, "Ru": {"neighbours_Å": "2 Mo at 2.63, 4 Mo at 2.75", "off_its_site_Å": 0.16, "Bader_charge": -0.75}, "O": {"neighbours_Å": "2 Mo at 1.94, 1 Mo at 2.01, 2 Mo at 2.24", "Bader_charge": -1.24}}}, {"distance_Å": 2.95, "binding_energy_eV": {"r²SCAN": 0.178, "PBEsol": 0.198, "RPBE": 0.228}, "of_which_the_corrections_eV": {"for_images": -0.018, "to_the_densest_mesh": -0.03}, "r²SCAN": {"shared_neighbours": 2, "change_in_relaxation_volume_Å³": 1.1, "host's_largest_move_Å": 0.22, "Ru": {"neighbours_Å": "2 Mo at 2.68, 2 Mo at 2.73, 2 Mo at 2.78, 2 Mo at 2.89", "off_its_site_Å": 0.09, "Bader_charge": -0.8}, "O": {"neighbours_Å": "4 Mo at 1.96", "Bader_charge": -1.22}}}, {"distance_Å": 4.84, "binding_energy_eV": {"r²SCAN": 0.248, "PBEsol": 0.237, "RPBE": 0.215}, "of_which_the_corrections_eV": {"for_images": -0.017, "to_the_densest_mesh": -0.016}, "r²SCAN": {"shared_neighbours": 1, "change_in_relaxation_volume_Å³": -0.4, "host's_largest_move_Å": 0.43, "Ru": {"neighbours_Å": "4 Mo at 2.68, 4 Mo at 2.83, 1 Mo at 2.88, 1 Mo at 2.99", "off_its_site_Å": 0.16, "Bader_charge": -0.8}, "O": {"neighbours_Å": "2 Mo at 1.96, 1 Mo at 2.21, 2 Mo at 2.25, 1 Mo at 2.29", "Bader_charge": -1.28}}}], "greatest_binding_energy_of_these_eV": {"r²SCAN": 0.248, "PBEsol": 0.237, "RPBE": 0.228}, "the_methods'_agreement": {"the_closest_form": "attracts in r²SCAN, PBEsol and RPBE", "each_method's_lowest_form": "attracts in r²SCAN, PBEsol and RPBE", "methods_that_prefer_another_form_than_r²SCAN's_by_over_0.02_eV": "none"}, "pairing_constant": {"about": "The number of pairs over the product of the lone guests' numbers, all three counted per host atom, in a dilute solution at equilibrium. It's summed over the listed forms that bind, each by its number of orientations, and has no vibrational or magnetic entropy, so it's good only to an order of magnitude at best. It's less sure where a lone guest rattles on its site, as F does in Cu, whose 24 orientations could as well count as one. The guests may not move fast enough to reach it.", "log10_at_100_°C": {"r²SCAN": 4.0, "PBEsol": 4.0, "RPBE": 4.2}, "log10_at_400_°C": {"r²SCAN": 2.8, "PBEsol": 2.8, "RPBE": 2.9}}, "atoms_near_r²SCAN's_lowest_pair_Å": "Ru 0.00 0.00 0.00; O 0.03 0.03 4.84; Mo 0.00 0.00 6.80; Mo 0.00 0.00 2.88; Mo 1.59 1.59 4.88; Mo -1.59 1.59 4.88; Mo 1.59 -1.59 4.88; Mo -1.59 -1.59 4.88; Mo 1.60 -1.59 -1.45; Mo -1.59 1.60 -1.45; Mo -1.59 -1.59 -1.45; Mo 1.60 1.60 -1.44; Mo -1.60 -1.60 1.69; Mo 1.60 1.60 1.70; Mo -1.60 1.60 1.69; Mo 1.60 -1.60 1.69; Mo 0.00 0.00 -2.99; Mo 3.13 0.00 0.13; Mo 0.00 3.13 0.13; Mo 0.00 -3.13 0.13; Mo -3.13 0.00 0.13", "doubts": ["Some of these results are doubtful; see the notes after them."], "notes_on_the_results": {"doubts": ["r²SCAN's binding energy is still +0.25 eV in the farthest form, so further shells, and the guests' periodic images, may matter too."]}, "run_times": ["a reference's energy against its size, by r²SCAN in VASP (1 atoms): 62 s on 32 vCPUs (AMD EPYC).", "a reference's energy against its size, by PBEsol in VASP (1 atoms): 46 s on 32 vCPUs (AMD EPYC).", "a reference's energy against its size, by RPBE in VASP (1 atoms): 48 s on 32 vCPUs (AMD EPYC).", "a relaxation by r²SCAN at the quick settings, in VASP, 11 runs (108 to 109 atoms): 2,053 to 18,356 s each on 32 vCPUs (AMD EPYC, Intel Xeon).", "the strained host, for its stiffness, by r²SCAN in VASP, 6 runs (1 atoms): 311 to 1,766 s each on 32 vCPUs (AMD EPYC).", "tests of the perfect cell for a distortion and a moment, by r²SCAN in VASP (108 atoms): 12,443 s on 32 vCPUs (AMD EPYC).", "a single point by r²SCAN at the final settings, and on a denser mesh with its density held, in VASP, 9 runs (108 to 109 atoms): 3,865 to 16,106 s each on 32 vCPUs (AMD EPYC, Intel Xeon).", "a search with the learned potential PET-MAD, 6 runs: 28 to 128 s each on 8 vCPUs (AMD EPYC, Intel Xeon).", "a single point by PBEsol at the final settings, in VASP, 7 runs (108 to 109 atoms): 833 to 3,139 s each on 32 vCPUs (AMD EPYC, Intel Xeon).", "a single point by RPBE at the final settings, in VASP, 7 runs (108 to 109 atoms): 1,389 to 3,531 s each on 32 vCPUs (AMD EPYC, Intel Xeon)."]}